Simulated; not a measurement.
{"formula": "CdTe", "space_group": "F-43m", "property": "point defect", "of": {"defect": "Se on Te's site"}, "method": {"name": "DD-RSH-CAM supercell at one k-point, with the atoms relaxed from where r²SCAN+rVV10 left them after a search in PBEsol, and corrected for its size, with r²SCAN+rVV10's changes of energy in a larger supercell of 128 atoms", "program": "VASP 6.6.1, with our DFT code for the band gap and the permittivities, and pydefect 0.10.1 for the correction", "known_error": "This sort of defect wasn't checked systematically, but donors' levels deeper than 0.1 eV were 0.4 eV from measured ones on average, and anion vacancies' 0.2 eV; those tests had no larger supercell and no relaxation in the hybrid. This method failed a later check on impurities of many sorts, though it would have passed without the cases in Ge. It missed 6 of 24 measured levels, and we allowed at most a fifth. With each missed one put at a band edge, it was off by 19% of the gap on average, and a guess of mid-gap by 28%. That leaves out 82 more, which it hadn't settled or hadn't been run for. Of the 17 in hosts other than Ge it missed 3, and was off by 14%, against that guess's 25%."}, "notes": ["Charges from +2 to −2 were calculated, in a supercell of 54 atoms whose images lie 13.8 Å apart. There, at one mean-value k-point, away from Γ, VASP relaxed 15 defect structures with PBEsol, and then, with r²SCAN+rVV10, the best at each charge that the defect held. A relaxation stops, often at its first step in the second functional, once it is predicted to gain under 4 meV more in the first or 8 meV in the second, and that gain is counted. One that runs out of steps may have up to 50 meV left. The size correction (after Kumagai and Oba) uses a static permittivity of 10.5.", "An electron that might trap itself beside it wasn't sought. Only the nearest neighbours are listed, so longer bonds may be left out.", "The remaining notes are on the crystal's structure and ground state.", "Without spin–orbit coupling, a narrow gap in r²SCAN+rVV10 of a compound of Sb, Te, Hg or Tl can be too wide as well as too narrow.", "With spin–orbit coupling a gap in r²SCAN+rVV10 is usually too narrow, so it needn't be nearer the real one than the gap without."], "structure": {"cell": {"a": 6.52}, "sites": [["Cd", "4a", 0, 0, 0], ["Te", "4c", 0.25, 0.25, 0.25]], "relaxed_in": "r²SCAN+rVV10", "starting_structure": "a measured one from the Crystallography Open Database"}, "values": {"host_band_gap_eV": 1.97, "stable_charges": [0], "transition_levels": []}, "ground_state": {"method": "r²SCAN+rVV10", "program": "our DFT code", "energy_above_hull_meV_per_atom": 0, "magnetic_order": "none"}, "notes_on_the_results": {"notes": ["VASP then relaxed the perfect cell and two of the defect's structures in DD-RSH-CAM, on the same lattice but without dispersion forces. The perfect cell's atoms hardly moved. The valence-band top is the perfect cell's highest level, moved by r²SCAN's step from its k-point to the true top, and the gap of 2.0 eV is DD-RSH-CAM's by our DFT code. These values leave out spin–orbit coupling, which narrows the ground state's gap by 0.26 eV. DD-RSH-CAM's share of exact exchange falls from 100% at short range to 13% at long range, which is the inverse of the crystal's electronic permittivity, and is half way between at 0.4 Å.", "With r²SCAN+rVV10, VASP also relaxed the states that are stable or nearly so in a larger supercell, of 128 atoms whose images lie 18.4 Å apart, and corrected them likewise. That changed their energies by −0.02 eV at 0. DD-RSH-CAM wasn't run in that cell, and its energies at those charges are given the same changes.", "The defect is neutral at every Fermi level, with no level found in the gap. No positive state was found to be stable in the gap (though the crossing (+2/0) lies only 0.44 eV inside the valence band). No negative state was found to be stable in the gap.", "Counting from the valence-band top, the study from r²SCAN+rVV10's energies, in HSE06's gap of 1.6 eV, has no level in the gap.", "At a charge of 0, it has 4 Cd at 2.70 Å, where Te had 4 Cd at 2.82 Å.", "The defect's own relaxation in DD-RSH-CAM gained 0.02 eV at +2 and 0.00 eV at 0."]}, "run_times": {"this_property": ["Our DFT code, r²SCAN DFPT permittivity and Born charges with their ground state (2 atoms, 7×7×7 k-mesh, 10×10×10 k-mesh for the density and further k-points of its own for the field's response): 17 s on 4 vCPUs (AMD EPYC).", "Our DFT code, RPA@r²SCAN dielectric matrix at one q-point with its ground state (2 atoms, 2×2×2 k-mesh, 622 empty bands, 150 eV screening cutoff): 3 s on 4 vCPUs (AMD EPYC).", "Our DFT code, DD-RSH-CAM single point (2 atoms, 6×6×6 k-mesh): 12 s on 16 vCPUs (AMD EPYC).", "Our DFT code, r²SCAN single point, 2 runs (2 atoms): 2 s (5×5×5 k-mesh) and 3 s (8×8×8 k-mesh) on 4 vCPUs (Intel Xeon 6975P-C).", "Our DFT code, r²SCAN single point with band energies, 3 runs (2 atoms): from 3 s (7×7×7 k-mesh, bands at 4 k-points) to 5 s (5×5×5 k-mesh, bands at 2 k-points) on 4 vCPUs, summing to 12 s.", "Our DFT code, HSE06 single point (2 atoms, 6×6×6 k-mesh): 4 s on 16 vCPUs (AMD EPYC).", "Our DFT code, r²SCAN DFPT Γ-point phonons, permittivity and Born charges with their ground state (2 atoms, 7×7×7 k-mesh, 10×10×10 k-mesh for the density and further k-points of its own for the field's response): 36 s on 4 vCPUs (AMD EPYC).", "pydefect, finite-size charge corrections, 15 runs: 2 s each on 4 vCPUs, summing to 30 s.", "Its runs, timed or not, include those on the perfect crystal, and the semilocal search for the defect's structures."]}}